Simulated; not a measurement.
{"formula": "BeAl2SiN4", "space_group": "I-42m", "property": "point defect", "of": {"defect": "B on Si's site"}, "method": {"name": "HSE06 supercell at one k-point, with the atoms held where r²SCAN left them after a search in PBEsol, and corrected for its size", "program": "VASP 6.6.1, with our DFT code for the band gap and the permittivities, and pydefect 0.10.1 for the correction", "known_error": "Only two deep acceptors' levels were checked, which were 0.06 and 0.13 eV deeper than measured."}, "notes": ["Charges from +3 to −1 were calculated, in a supercell of 96 atoms whose images lie 9.9 Å apart. There, at one mean-value k-point, away from Γ, VASP relaxed 18 defect structures with PBEsol, and then, with r²SCAN, the best at each charge that the defect held. A relaxation stops, often at its first step in the second functional, once it is predicted to gain under 4 meV more in the first or 8 meV in the second, and that gain is counted. One that runs out of steps may have up to 50 meV left. The size correction (after Kumagai and Oba) uses a static permittivity of 8.1 to 8.8 by axis.", "Only the nearest neighbours are listed, so longer bonds may be left out.", "The remaining notes are on the crystal's structure and ground state.", "The gap in r²SCAN is typically 20 to 30% too narrow, by our tests."], "caution": "Some of these results are doubtful; see the notes after them.", "values": {"host_band_gap_eV": 4.69, "stable_charges": [2, 0, -1], "transition_levels": [{"charges": "+2/0", "above_valence_band_eV": 0.89, "below_conduction_band_eV": 3.8}, {"charges": "0/-1", "above_valence_band_eV": 1.56, "below_conduction_band_eV": 3.13}]}, "structure": {"cell": {"a": 4.22, "c": 8.446}, "sites": [["Be", "2a", 0, 0, 0], ["Al", "4d", 0, 0.5, 0.25], ["Si", "2b", 0, 0, 0.5], ["N", "8i", 0.2435, 0.2435, 0.3831]], "relaxed_in": "r²SCAN", "starting_structure": "a calculated one from the Alexandria database"}, "ground_state": {"method": "r²SCAN", "program": "our DFT code", "energy_above_hull_meV_per_atom": 50, "magnetic_order": "none"}, "notes_on_the_results": {"notes": ["VASP then ran HSE06 on five of the defect's structures and on the perfect cell, with the atoms held. Those are the states that were stable in r²SCAN or might become so, and the hybrid hasn't tested any other charge. The valence-band top is the perfect cell's highest level, moved by r²SCAN's step from its k-point to the true top, and the gap of 4.7 eV is HSE06's by our DFT code.", "As the Fermi level rises through the gap, the defect's charge goes from +2 to 0, then −1. (+2/0) lies 0.89 eV above the valence-band top and 3.80 eV below the conduction-band bottom. It takes more than one electron at once (negative U), and there the charge +1 lies 0.48 eV higher. (0/−1) lies 1.56 eV above the valence-band top and 3.13 eV below the conduction-band bottom.", "Counting from the valence-band top, the study from r²SCAN's energies, in the same gap, has (+2/0) at 0.88 eV; (0/−1) at 1.77 eV.", "At a charge of −1, it has 4 N at 1.65 Å, where Si had 4 N at 1.76 Å. At a charge of 0, with one unpaired electron and 72% of the atoms' spin on one N, it has 3 N at 1.49 to 1.53 Å, where Si had 4 N at 1.76 Å (of which 1 N is now 2.64 Å away), and lies 0.5 Å off the site. At a charge of +2, with one unpaired electron and 76% of the atoms' spin on two N, it has 4 N at 1.52 to 1.60 Å, where Si had 4 N at 1.76 Å, and lies 0.3 Å off the site, and 2 N atoms have moved 0.8 Å off their sites, and two N have formed a bond of 1.41 Å.", "HSE06 often makes so wide a gap too narrow, by a few tenths of an eV or, in the widest, by over 2 eV, so levels may lie further from one edge or both than is given, and one just inside the true gap may be missed."]}, "run_times": {"this_property": ["Our DFT code, r²SCAN single point (8 atoms, 128 k-points): 5 s on 4 vCPUs (Intel Xeon 6975P-C).", "Our DFT code, HSE06 single point with band energies (8 atoms, 75 k-points, bands at 1 k-point): 6 s on 16 vCPUs (Intel Xeon Platinum 8488C).", "Our DFT code, r²SCAN single point with band energies (8 atoms, 245 k-points, bands at 4 k-points): 7 s on 4 vCPUs (Intel Xeon Platinum 8259CL).", "Our DFT code, r²SCAN DFPT Γ-point phonons, permittivity and Born charges with their ground state (8 atoms, 128 k-points, further k-points of its own for the field's response): 20 s on 4 vCPUs (Intel Xeon Platinum 8124M).", "pydefect, finite-size charge corrections, 26 runs: 2 to 4 s each on 4 vCPUs, summing to 61 s.", "Its runs, timed or not, include those on the perfect crystal, and the semilocal search for the defect's structures."]}}